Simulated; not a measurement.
{"formula": "CuTe2Cl", "space_group": "P2_1/c", "property": "spin–orbit splittings at the band edges", "method": {"name": "r²SCAN with spin–orbit coupling", "program": "dft", "known_error": "In our tests on 11 semiconductors with no atom heavier than tellurium, r²SCAN's split-off energies were typically 5% under the measured ones (in Carrier and Wei, arXiv:cond-mat/0403409), while its gaps are usually too narrow, and its spin splittings have had only one test against measurement (Sakano et al., arXiv:1205.3005)."}, "notes": ["The bands, and so the gap, were made self-consistent with spin–orbit coupling, with no atom moved.", "The crystal has an inversion, which with time reversal keeps every level twofold, so no band's spins are split.", "Coordinates of k are in the reciprocal axes of the conventional cell.", "The remaining notes are on the crystal's structure and ground state.", "r²SCAN+rVV10 puts Cu's and Ag's filled d levels too high, so such a compound's gap is typically 0.6 to 1.1 eV too narrow, and can close."], "caution": "The crystal's structure or ground state is in some doubt; see the notes after the results.", "values": {"r²SCAN_gap_without_the_coupling_eV": 0.63, "r²SCAN_gap_with_the_coupling_eV": 0.61, "valence_top_at": "near k = (0.08, 0.4, 0.04)", "conduction_bottom_at": "Γ", "valence_spin_splitting_meV": 0, "valence_spin_splitting_coefficient_α_eV_Å": 0, "conduction_spin_splitting_meV": 0, "conduction_spin_splitting_coefficient_α_eV_Å": 0}, "measured": ["Measured: optical gap 1.2 eV (single crystal, 298 K, spectral reflectance)."], "structure": {"cell": {"a": 8.167, "b": 4.976, "c": 12.093, "beta": 117.49}, "sites": [["Cu", "4e", 0.1721, 0.1451, 0.2484], ["Te", "4e", 0.2653, 0.0094, 0.6351], ["Te", "4e", 0.4181, 0.7061, 0.8591], ["Cl", "4e", 0.0887, 0.1038, 0.877]], "relaxed_in": "r²SCAN+rVV10", "starting_structure": "a measured one from the Crystallography Open Database"}, "ground_state": {"method": "r²SCAN+rVV10", "program": "dft", "energy_above_hull_meV_per_atom": 0, "magnetic_order": "none"}, "notes_on_the_results": {"notes": ["Without the coupling, neither edge is a threefold level that lies clear of the other bands, so no split-off energy is given.", "The remaining notes are on the crystal's structure and ground state.", "Learned potentials relaxed some other structures of this formula and put them higher, and DFT didn't calculate them, so one may still be lower."]}, "run_times": {"this_property": ["r²SCAN single point (16 atoms, 24 k-points): 16 s on 4 vCPUs (AMD EPYC).", "r²SCAN single point (16 atoms, 96 k-points): 11 s on 16 vCPUs (AMD EPYC).", "r²SCAN single point with band energies, 3 runs (16 atoms, 60 k-points): from 14 s (bands at 37 k-points) to 22 s (bands at 117 k-points) on 16 vCPUs (AMD EPYC), summing to 52 s.", "r²SCAN+SOC single point with band energies (16 atoms, 36 k-points, with a search for the band edges over many further k-points): 33 s on 16 vCPUs (AMD EPYC).", "Together these used 27 vCPU-minutes."]}}